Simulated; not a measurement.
{"formula": "MgZr2", "space_group": "R-3m", "property": "Bader charges", "method": {"name": "r²SCAN, with Bader's analysis of the density", "program": "our DFT code", "known_error": "In our tests on over 100 crystals, our DFT code's and VASP's mean charges of an element differed by 0.01 e in the median, and by about 0.3 e at most, in perchlorates, where our DFT code's match a calculation with all the electrons."}, "notes": ["A Bader charge is not an oxidation state: in a salt it's usually smaller, and in an alloy it also counts how the atoms share the space.", "Our own script averages the atoms' charges, and gives any maximum of the density on a bond between two like atoms of a non-metal or metalloid to those atoms.", "Electrons between the atoms, as in an electride, count as an atom's unless the density has a maximum there.", "The remaining notes are on the crystal's structure and ground state.", "A real form can lie above another if it is made at high pressure or temperature. DFT can also misrank two forms, as r²SCAN puts rutile above anatase, and hcp Co above bcc."], "caution": "The crystal's structure or ground state is in some doubt; see the notes after the results.", "values": {"mean_charges_e": {"Mg": 1.0, "Zr": -0.5}, "mean_basin_volumes_Å3": {"Mg": 12.0, "Zr": 29.3}}, "structure": {"cell": {"a": 3.237, "c": 23.326}, "sites": [["Mg", "3a", 0, 0, 0], ["Zr", "6c", 0, 0, 0.2193]], "relaxed_in": "r²SCAN", "starting_structure": "a calculated one from the Materials Project"}, "ground_state": {"method": "r²SCAN", "program": "our DFT code", "energy_above_hull_meV_per_atom": 57, "magnetic_order": "none"}, "notes_on_the_results": {"notes": ["The remaining notes are on the crystal's structure and ground state.", "Another structure of this formula, one built by analogy in space group I4/mmm, lies 44 meV per atom below the crystal."]}, "run_times": {"this_property": ["Our DFT code, r²SCAN single point with Bader charges (3 atoms, 3,267 k-points): 33 s on 4 vCPUs (AMD EPYC)."]}}